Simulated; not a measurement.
{"material": "amorphous Sc₀.₈Ta₀.₂O₁.₇ on Ge", "family": "amorphous insulators on silicon, germanium and other cubic channels", "design": {"channel": "Ge", "host": "Sc", "guest": "Ta", "share": 0.2, "nitrogen": 0}, "what": "one cell of amorphous Sc₀.₈Ta₀.₂O₁.₇", "formula": "Sc32Ta8O68", "method": "Quenched from the melt with the learned potential PET-MAD, which also gave the vibrations, and relaxed with its cell in r²SCAN (our DFT code). The gap with vibrations is from one snapshot, so its difference from the gap at rest is noisy. A gap is at Γ. It passes over one filled level for every 20 anions, and up to as many empty ones that are spread over fewer than ten atoms. Our DFT code is version 0.2.0, and VASP is version 6.6.1, in our patched build r10. PET-MAD gives forces in two ways, as the gradient of its energy and by a quicker direct prediction, which needn't agree with it. This cell was quenched with the gradient, and the glasses in the method's own check against measurements with the direct forces. The optical permittivity is from r²SCAN in VASP.", "check_against_measurements": {"summary": "This method failed its check, against internal photoemission from one group on 12 channels and photoemission from seven groups on silicon. Between channels, a change in the insulator's conduction edge over the channel's valence edge was 0.68 eV off (root mean square), where 0.5 was allowed and predicting no change gives 0.70. A change of insulator was 0.69 eV off for electrons, against 0.64, and 0.87 for holes, against 0.92. Without silica, both were about twice as far off as predicting no change. Against internal photoemission, the conduction edges of insulators other than silica lay 0.5 eV too low on silicon, on average, and 0.5 eV too high on germanium. Barriers for holes were 0.7 eV too high on average, and Al₂O₃'s and HfO₂'s on silicon 0.9 to 2.3 eV too high. Nine of the alloy channels weren't compared, SiGe among them. The channel's gap, which the barrier for electrons subtracts, is unchecked, as are the density, the permittivity and the bonds.", "properties": {}}, "caveats": ["By our own rule, a cell is partly crystallised if its cations' strongest Bragg peak is over half a perfect crystal's. Glassy ones have 0.15 to 0.4 of it, and some lie between.", "The hybrid's gaps of these glasses can miss those of real films by about 2 eV either way. Silica's is 9.9 eV against a measured 8.9 (Afanas'ev and Stesmans, 2000)."], "quench_ps": 14.1, "partly_crystallised": false, "density_g_cm3": 4.747, "optical_permittivity_zz": 4.172, "gap_ev": {"r2scan": 4.19, "hse06": 5.304, "dielectric_dependent_pbe0": 5.976, "dielectric_dependent_pbe0_with_vibrations": 5.551}, "cations": {"Sc": {"anions_around": 6.031, "median_bond_angstrom": 2.118}, "Ta": {"anions_around": 5.625, "median_bond_angstrom": 1.968}}, "largest_force_left_ev_angstrom": 0.049, "structure_from_learned_potential": {"lattice_angstrom": [[11.182, 0.0, 0.0], [0.0, 11.182, 0.0], [0.0, 0.0, 11.182]], "sites_fractional": [["O", 0.0195, 0.3885, 0.6972], ["O", 0.8749, 0.8323, 0.6727], ["O", 0.9394, 0.2869, 0.4719], ["O", 0.4044, 0.9813, 0.6814], ["O", 0.7152, 0.8182, 0.1048], ["O", 0.4919, 0.1897, 0.2986], ["Ta", 0.6742, 0.3972, 0.1318], ["Ta", 0.3327, 0.6413, 0.645], ["Sc", 0.2593, 0.8762, 0.4676], ["O", 0.5292, 0.4248, 0.2166], ["Sc", 0.8051, 0.6034, 0.9779], ["O", 0.9752, 0.9683, 0.1557], ["O", 0.5998, 0.1228, 0.7913], ["Sc", 0.0867, 0.5248, 0.8231], ["Sc", 0.8496, 0.3715, 0.7753], ["O", 0.6263, 0.8828, 0.7596], ["Sc", 0.1202, 0.0956, 0.1847], ["Ta", 0.247, 0.6027, 0.3708], ["O", 0.1142, 0.6947, 0.8883], ["O", 0.1935, 0.0342, 0.5381], ["Sc", 0.5656, 0.0363, 0.3656], ["Sc", 0.9474, 0.584, 0.2313], ["Sc", 0.8354, 0.0995, 0.178], ["O", 0.9216, 0.4909, 0.8987], ["O", 0.3656, 0.5476, 0.9916], ["O", 0.4573, 0.5194, 0.7078], ["Sc", 0.8805, 0.8754, 0.0204], ["O", 0.9949, 0.9325, 0.8853], ["O", 0.2092, 0.8139, 0.0917], ["O", 0.9409, 0.71, 0.0978], ["Sc", 0.3266, 0.3726, 0.6255], ["O", 0.5034, 0.9622, 0.2061], ["O", 0.3395, 0.7507, 0.3405], ["O", 0.1544, 0.4675, 0.4315], ["Ta", 0.8006, 0.3967, 0.4547], ["O", 0.8064, 0.0443, 0.9972], ["Sc", 0.9798, 0.349, 0.0449], ["O", 0.8392, 0.469, 0.1152], ["O", 0.3215, 0.5353, 0.2317], ["Sc", 0.2479, 0.4408, 0.0948], ["O", 0.3323, 0.2913, 0.0521], ["O", 0.2024, 0.6947, 0.5256], ["O", 0.9281, 0.5011, 0.3917], ["Sc", 0.4865, 0.5959, 0.1499], ["Sc", 0.2223, 0.2355, 0.9104], ["Sc", 0.6922, 0.1774, 0.6446], ["Sc", 0.5435, 0.8988, 0.5884], ["O", 0.5377, 0.0705, 0.0005], ["O", 0.3461, 0.3231, 0.799], ["O", 0.1728, 0.9242, 0.3081], ["Sc", 0.0321, 0.5221, 0.5633], ["O", 0.8671, 0.1838, 0.7092], ["Sc", 0.6404, 0.5091, 0.6608], ["Sc", 0.3092, 0.7364, 0.9645], ["O", 0.8558, 0.2665, 0.9296], ["O", 0.6235, 0.0476, 0.5412], ["O", 0.1886, 0.2102, 0.3124], ["O", 0.4266, 0.2825, 0.5097], ["O", 0.6097, 0.8421, 0.4198], ["O", 0.202, 0.2618, 0.5688], ["O", 0.8248, 0.4748, 0.6067], ["O", 0.0761, 0.4393, 0.1799], ["Sc", 0.0359, 0.2269, 0.6222], ["Sc", 0.9557, 0.1126, 0.8807], ["O", 0.0013, 0.6377, 0.6952], ["O", 0.7387, 0.9875, 0.2848], ["O", 0.965, 0.2198, 0.2129], ["O", 0.6369, 0.5524, 0.0488], ["O", 0.2116, 0.5164, 0.6758], ["Ta", 0.7132, 0.811, 0.2822], ["O", 0.1019, 0.6642, 0.294], ["Sc", 0.4317, 0.1531, 0.1322], ["Ta", 0.4689, 0.0184, 0.835], ["O", 0.3845, 0.5471, 0.4801], ["O", 0.6893, 0.2682, 0.4889], ["Ta", 0.02, 0.7919, 0.7798], ["O", 0.326, 0.7184, 0.7859], ["O", 0.6514, 0.6988, 0.6011], ["O", 0.1046, 0.1472, 0.7745], ["O", 0.289, 0.055, 0.1378], ["Sc", 0.0721, 0.816, 0.2002], ["O", 0.6716, 0.3484, 0.7388], ["O", 0.7319, 0.3853, 0.2988], ["Sc", 0.3002, 0.1576, 0.447], ["O", 0.6031, 0.6708, 0.2745], ["Sc", 0.5435, 0.3425, 0.3899], ["O", 0.3971, 0.9908, 0.4273], ["O", 0.4223, 0.7653, 0.5617], ["O", 0.8435, 0.7586, 0.8844], ["O", 0.445, 0.8717, 0.9133], ["O", 0.3196, 0.0853, 0.8671], ["Sc", 0.459, 0.4254, 0.8844], ["Sc", 0.5561, 0.8898, 0.0578], ["Sc", 0.0598, 0.3325, 0.3323], ["Sc", 0.538, 0.662, 0.4452], ["O", 0.142, 0.8658, 0.6987], ["Sc", 0.6832, 0.1835, 0.9485], ["O", 0.7066, 0.6018, 0.808], ["O", 0.6266, 0.4948, 0.4764], ["O", 0.8524, 0.7373, 0.3177], ["O", 0.5843, 0.3353, 0.9836], ["O", 0.0747, 0.1771, 0.0112], ["Ta", 0.7377, 0.7603, 0.7355], ["Sc", 0.2213, 0.0225, 0.71], ["O", 0.7109, 0.225, 0.1297], ["Sc", 0.3324, 0.887, 0.2114], ["O", 0.4359, 0.7597, 0.1025], ["O", 0.1392, 0.4018, 0.9498]]}, "structure_after_r2scan": {"lattice_angstrom": [[10.801, -0.031, -0.266], [-0.031, 11.124, 0.004], [-0.266, 0.004, 11.578]], "sites_fractional": [["O", 0.0216, 0.3916, 0.6991], ["O", 0.8536, 0.7963, 0.7259], ["O", 0.9456, 0.3036, 0.4657], ["O", 0.4013, 0.0148, 0.6702], ["O", 0.728, 0.8656, 0.1395], ["O", 0.4755, 0.1946, 0.3119], ["Ta", 0.6841, 0.3965, 0.132], ["Ta", 0.338, 0.633, 0.6373], ["Sc", 0.2542, 0.8627, 0.4558], ["O", 0.5498, 0.4212, 0.2258], ["Sc", 0.7979, 0.5997, 0.975], ["O", 0.9751, 0.9571, 0.152], ["O", 0.6014, 0.1337, 0.7921], ["Sc", 0.0873, 0.5185, 0.8199], ["Sc", 0.8439, 0.3754, 0.7694], ["O", 0.5972, 0.9004, 0.7485], ["Sc", 0.1247, 0.0768, 0.1896], ["Ta", 0.2508, 0.5833, 0.3625], ["O", 0.1257, 0.6914, 0.8914], ["O", 0.1892, 0.0106, 0.5208], ["Sc", 0.5762, 0.0482, 0.3684], ["Sc", 0.9324, 0.5669, 0.2354], ["Sc", 0.8298, 0.0825, 0.1792], ["O", 0.9118, 0.5188, 0.867], ["O", 0.3754, 0.5483, 0.9987], ["O", 0.4566, 0.508, 0.6925], ["Sc", 0.8663, 0.8703, 0.0199], ["O", 0.9804, 0.912, 0.8904], ["O", 0.2152, 0.7963, 0.0911], ["O", 0.9232, 0.6984, 0.0867], ["Sc", 0.3314, 0.3537, 0.6502], ["O", 0.516, 0.9729, 0.2045], ["O", 0.3571, 0.7353, 0.3366], ["O", 0.1702, 0.4454, 0.425], ["Ta", 0.8037, 0.4204, 0.4489], ["O", 0.8037, 0.0467, 0.9973], ["Sc", 0.9858, 0.3243, 0.0536], ["O", 0.8496, 0.4548, 0.0825], ["O", 0.3339, 0.5176, 0.2346], ["Sc", 0.252, 0.4382, 0.0914], ["O", 0.3252, 0.2801, 0.0672], ["O", 0.193, 0.6742, 0.5095], ["O", 0.9383, 0.5353, 0.4131], ["Sc", 0.4935, 0.5983, 0.158], ["Sc", 0.2275, 0.2316, 0.9168], ["Sc", 0.6659, 0.2021, 0.6333], ["Sc", 0.527, 0.915, 0.5778], ["O", 0.5336, 0.0749, 0.9939], ["O", 0.3551, 0.3381, 0.823], ["O", 0.1773, 0.9088, 0.2935], ["Sc", 0.0542, 0.5335, 0.5576], ["O", 0.8465, 0.2054, 0.6837], ["Sc", 0.6388, 0.5175, 0.6425], ["Sc", 0.3179, 0.7345, 0.9597], ["O", 0.8616, 0.2627, 0.917], ["O", 0.6187, 0.0615, 0.5391], ["O", 0.1893, 0.1875, 0.3255], ["O", 0.4363, 0.2794, 0.5299], ["O", 0.6192, 0.8499, 0.4302], ["O", 0.2113, 0.2217, 0.6009], ["O", 0.8211, 0.4779, 0.6056], ["O", 0.0792, 0.4224, 0.1844], ["Sc", 0.0176, 0.2348, 0.6244], ["Sc", 0.958, 0.1008, 0.8896], ["O", 0.0267, 0.6453, 0.6874], ["O", 0.756, 0.0032, 0.3179], ["O", 0.9671, 0.2046, 0.2052], ["O", 0.6399, 0.5586, 0.0634], ["O", 0.218, 0.5032, 0.6634], ["Ta", 0.7288, 0.8248, 0.2988], ["O", 0.1073, 0.6447, 0.2771], ["Sc", 0.4366, 0.1461, 0.1411], ["Ta", 0.4707, 0.0203, 0.8276], ["O", 0.397, 0.5489, 0.4764], ["O", 0.6873, 0.2852, 0.4621], ["Ta", 0.0353, 0.7876, 0.7819], ["O", 0.3389, 0.6919, 0.7834], ["O", 0.6225, 0.7025, 0.6141], ["O", 0.0837, 0.144, 0.7749], ["O", 0.2922, 0.042, 0.1364], ["Sc", 0.0711, 0.7984, 0.1892], ["O", 0.657, 0.3619, 0.7306], ["O", 0.7882, 0.4344, 0.2794], ["Sc", 0.3083, 0.1411, 0.4576], ["O", 0.6143, 0.687, 0.2784], ["Sc", 0.522, 0.3546, 0.3981], ["O", 0.404, 0.9816, 0.4257], ["O", 0.3996, 0.777, 0.5604], ["O", 0.725, 0.7818, 0.9309], ["O", 0.4405, 0.8744, 0.9098], ["O", 0.3139, 0.0872, 0.8543], ["Sc", 0.4861, 0.4554, 0.8758], ["Sc", 0.565, 0.8957, 0.0532], ["Sc", 0.0645, 0.3143, 0.3296], ["Sc", 0.531, 0.6811, 0.4351], ["O", 0.1472, 0.8776, 0.7095], ["Sc", 0.6824, 0.1868, 0.9478], ["O", 0.6693, 0.5934, 0.8139], ["O", 0.6348, 0.5094, 0.4585], ["O", 0.8764, 0.7475, 0.312], ["O", 0.5999, 0.3494, 0.9775], ["O", 0.0804, 0.1616, 0.0125], ["Ta", 0.6947, 0.7594, 0.763], ["Sc", 0.2156, 0.0471, 0.6906], ["O", 0.7061, 0.2228, 0.1361], ["Sc", 0.3432, 0.8765, 0.2086], ["O", 0.4504, 0.7631, 0.0997], ["O", 0.1308, 0.3961, 0.9529]]}, "run_times": ["r²SCAN and HSE06 on the channel's crystal in our DFT code (8 atoms): 44 s on 16 vCPUs (Intel Xeon).", "melt and quench of the insulator on the channel with PET-MAD, 10 runs (228 atoms): 744 to 1,160 s each on 16 vCPUs (Intel Xeon).", "r²SCAN relaxation of the stack in our DFT code, 10 runs (228 atoms): 250 to 627 s each on 16 vCPUs (Intel Xeon).", "melt, quench and vibrations of the glass with PET-MAD, on its energy's gradient, 6 runs (108 atoms): 2,922 to 3,204 s each on 4 vCPUs (Intel Xeon).", "r²SCAN relaxation of the glass in our DFT code, 6 runs (108 atoms): 87 to 781 s each on 16 vCPUs (AMD EPYC, Intel Xeon).", "levels of the glass in our DFT code, once with HSE06 and twice with dielectric-dependent PBE0, 6 runs (108 atoms): 212 to 793 s each on 16 vCPUs (AMD EPYC, Intel Xeon)."]}